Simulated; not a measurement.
{"formula": "Mn2ZnAs2", "space_group": "P-3m1", "property": "relaxed structure and ground state", "method": {"name": "vdW-DF3-opt2", "program": "VASP 6.6.1", "in_general": "The crystal is relaxed with density functional theory in VASP, a plane-wave PAW code, using vdW-DF3-opt2, a nonlocal van der Waals functional, with spin. DFT starts from a learned potential's guess (PET-MAD or PET-OMat) where that lies near the starting structure, and from the starting structure too where the guess goes far. A few collinear magnetic orders are tried wherever a moment survives, and the relaxation keeps the starting symmetry unless such an order lowers it. All this is at 0 K, for perfectly ordered crystals, without zero-point energy, spin–orbit coupling or a Hubbard U. VASP gives the energies, forces and stresses, and our own optimiser moves the atoms and the cell, with the stress corrected for the finite cutoff.", "caveats": ["This functional's exchange is a GGA's, which makes a magnetic insulator's gap far too narrow, or closes it. In our test rev-vdW-DF2 gave NiCl₂ 1.0 eV, where HSE06 gave 4.2.", "This follows a structure of 1991, with all the Zn in octahedra. The real crystal may have Zn and Mn mixed."]}, "notes": ["This functional's exchange is a GGA's, which makes a magnetic insulator's gap far too narrow, or closes it. In our test rev-vdW-DF2 gave NiCl₂ 1.0 eV, where HSE06 gave 4.2."], "structure": {"cell": {"a": 3.894, "c": 6.633}, "sites": [["Mn", "2d", "1/3", "2/3", 0.4009], ["Zn", "1a", 0, 0, 0], ["As", "2d", "1/3", "2/3", 0.7656]], "relaxed_in": "vdW-DF3-opt2", "starting_structure": "a calculated one from the Materials Project", "before_relaxation": {"space_group": "P-3m1", "cell": {"a": 3.958, "c": 6.418}, "sites": [["Mn", "2d", "1/3", "2/3", 0.3775], ["Zn", "1a", 0, 0, 0], ["As", "2d", "1/3", "2/3", 0.7563]]}}, "values": {"volume_Å3_per_atom": 17.42, "density_g_per_cm3": 6.2, "formation_energy_eV_per_atom": 0.051, "band_gap_eV": 0.0, "magnetic_order": "antiferromagnetic", "net_spin_moment_μB_per_formula_unit": 0.0, "largest_atomic_spin_moment_μB": 3.06}, "notes_on_the_results": {"notes": ["Relaxed Mn₂ZnAs₂: space group P-3m1, 5 atoms in the primitive cell, 17.42 Å³ per atom, 6.20 g/cm³", "Neighbours: Mn has 4 As (1 at 2.42 and 3 at 2.50 Å) and 3 Mn at 2.60 Å [MnAs₄ tetrahedron, angles 102 to 116°]. Zn has 6 As at 2.73 Å [ZnAs₆ octahedron]. As has 4 Mn (1 at 2.42 and 3 at 2.50 Å) and 3 Zn at 2.73 Å. The shortest Mn–Zn distance is 3.48 Å and Zn–Zn 3.89 Å.", "Formation energy: 0.051 eV per atom, from antiferromagnetic fcc Mn (space group Fm-3m, not its usual form), hcp Zn (space group P6_3/mmc) and grey As (space group R-3m).", "Magnetism: antiferromagnetic, with no net moment. Spins are opposed in all of the Mn–Mn pairs at 2.60 Å. The spins form (001) layers 1.3 to 5.3 Å apart, two up and two down. The moments within atomic spheres, whose radii are about 0.4 of each atom's shortest bond and so grow with it, are Mn ±3.06, Zn ±0.06 μB.", "This is the lowest state found from 22 collinear starts. On one structure close to the final one, rougher runs with fewer k-points give the states these energies in meV per Mn, by the share of Mn–Mn pairs that are opposed: this order (all at 2.60 Å and none at 5.77 Å), −234; all at 2.60 Å and all at 5.77 Å, −228; 2/3 at 2.60 Å and 2/3 at 5.77 Å, −122; 1/3 at 2.60 Å and 1/3 at 5.77 Å, −52; parallel (2.3 μB on Mn), 0. With each relaxed and with the full k-points, this state lies 149 meV per Mn below parallel spins. The list leaves out further states, from −11.8 up.", "Band gap (vdW-DF3-opt2): none, so it is a metal. The density of states at the Fermi level, averaged over about 0.1 eV, is 0.45 per eV per atom."]}, "run_times": {"this_calculation": ["The learned potential PET-OMat, first guess at the structure, which DFT may not use (5 atoms): 8 s on 4 vCPUs (AMD EPYC).", "VASP, vdW-DF3-opt2 single point, 29 runs: from 27 s (5 atoms, 320 k-points, light settings) to 5.4 min (10 atoms, 256 k-points, spin-polarised, light settings) on 16 vCPUs, summing to 52 min.", "VASP, vdW-DF3-opt2 single point, 2 runs (20 atoms, spin-polarised): 5.8 min (96 k-points, light settings) and 9.0 min (135 k-points) on 32 vCPUs (AMD EPYC).", "The learned potential PET-OMat, finite-difference Hessian to precondition DFT's relaxation, 8 runs: from 11 s to 15 s (both of those: 5 atoms) on 4 vCPUs (AMD EPYC), summing to 97 s.", "VASP, vdW-DF3-opt2 relaxation, 6 runs (spin-polarised): from 4.5 min (5 atoms, 288 k-points, 5 steps) to 11 min (10 atoms, 144 k-points, 6 steps) on 16 vCPUs, summing to 39 min.", "VASP, vdW-DF3-opt2 relaxation, 2 runs (20 atoms, spin-polarised): 15 min (60 k-points, 3 steps) and 2.6 h (72 k-points, 13 steps) on 32 vCPUs (AMD EPYC).", "VASP, vdW-DF3-opt2 single point with band energies (10 atoms, 300 k-points, bands at 95 k-points, spin-polarised): 7.7 min on 16 vCPUs (AMD EPYC).", "Together these used 125 vCPU-hours."]}}